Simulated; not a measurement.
{"formula": "Er3Al5O12", "space_group": "Ia-3d", "property": "relaxed structure and ground state", "method": {"name": "vdW-DF-cx", "program": "VASP 6.6.1", "in_general": "The crystal is relaxed with density functional theory in VASP, a plane-wave PAW code, using vdW-DF-cx, a nonlocal van der Waals functional, with spin. DFT starts from a learned potential's guess (PET-MAD or PET-OMat) where that lies near the starting structure, and from the starting structure too where the guess goes far. A few collinear magnetic orders are tried wherever a moment survives, and the relaxation keeps the starting symmetry unless such an order lowers it. All this is at 0 K, for perfectly ordered crystals, without zero-point energy, spin–orbit coupling or a Hubbard U. VASP gives the energies, forces and stresses, and our own optimiser moves the atoms and the cell, with the stress corrected for the finite cutoff.", "caveats": ["Holding 4f in the core can leave false steps in formation energy against La and Lu, which keep it in the valence. We haven't measured them in vdW-DF-cx. A frozen 4f shell overstates the lanthanides' contraction. In our r²SCAN tests against measured cells, insulators' volumes were typically 2% too large with Pr or Nd and 1 to 2% too small with Dy to Tm, against 0.5% too large with Y, La or Lu.", "Our PAW files hold the 4f electrons of Er in the core, as those of a trivalent ion, so its 4f moments and levels are left out unless a method treats that shell by name."]}, "notes": ["Er is calculated as trivalent, with its 4f electrons held in the core, so their moment and levels are left out.", "Holding 4f in the core can leave false steps in formation energy against La and Lu, which keep it in the valence. We haven't measured them in vdW-DF-cx. A frozen 4f shell overstates the lanthanides' contraction. In our r²SCAN tests against measured cells, insulators' volumes were typically 2% too large with Pr or Nd and 1 to 2% too small with Dy to Tm, against 0.5% too large with Y, La or Lu."], "values": {"volume_Å3_per_atom": 10.68, "density_g_per_cm3": 6.44, "formation_energy_eV_per_atom": -3.444, "band_gap_eV": 4.75, "least_direct_gap_eV": 4.75, "magnetic_order_without_4f_moments": "none"}, "structure": {"cell": {"a": 11.956}, "sites": [["Er", "24c", 0.125, 0, 0.25], ["Al", "16a", 0, 0, 0], ["Al", "24d", 0.375, 0, 0.25], ["O", "96h", 0.0298, 0.0527, 0.6492]], "relaxed_in": "vdW-DF-cx", "starting_structure": "a measured one from the Crystallography Open Database", "before_relaxation": {"space_group": "Ia-3d", "cell": {"a": 11.983}, "sites": [["Er", "24c", 0.125, 0, 0.25], ["Al", "16a", 0, 0, 0], ["Al", "24d", 0.375, 0, 0.25], ["O", "96h", 0.0303, 0.051, 0.649]]}}, "measured": ["Measured at 295 K: a = 11.983 Å (Dobrzycki et al., Inorganic Chemistry, 2004; COD 4312132). The relaxed volume is 0.7% smaller. In the measured cell, the relaxed fractional coordinates put every atom within 0.03 Å of its measured place."], "notes_on_the_results": {"notes": ["Relaxed Er₃Al₅O₁₂: space group Ia-3d, 80 atoms in the primitive cell, 10.68 Å³ per atom, 6.44 g/cm³", "Neighbours: Er has 8 O (4 at 2.30 and 4 at 2.40 Å). Al1 has 6 O at 1.93 Å [AlO₆ octahedron, angles 86 to 94°]. Al2 has 4 O at 1.77 Å [AlO₄ tetrahedron, angles 100 to 114°]. O has 2 Al at 1.77 and 1.93 Å (129° apart) and 2 Er at 2.30 and 2.40 Å. The shortest Er–Al distance is 2.99 Å, Al–Al 3.34 Å and Er–Er 3.66 Å.", "Formation energy: −3.444 eV per atom, from hcp Er (space group P6_3/mmc), fcc Al (space group Fm-3m) and O₂ molecules.", "Magnetism: no moments survive from a start with parallel spins. Er's 4f moment is left out, since its 4f electrons are held in the core.", "Band gap (vdW-DF-cx): 4.75 eV, direct, at Γ."]}, "run_times": {"this_calculation": ["The learned potential PET-OMat, first guess at the structure, which DFT may not use (80 atoms): 11 s on 4 vCPUs (Intel Xeon).", "VASP, vdW-DF-cx single point, 2 runs (80 atoms): 5.5 min (2×2×2 k-mesh, spin-polarised, light settings) and 28 min (3×3×3 k-mesh) on 32 vCPUs (Intel Xeon).", "The learned potential PET-OMat, finite-difference Hessian to precondition DFT's relaxation (80 atoms): 11 s on 4 vCPUs (AMD EPYC).", "VASP, vdW-DF-cx relaxation (80 atoms, 2×2×2 k-mesh, 3 steps): 22 min on 32 vCPUs (Intel Xeon).", "VASP, vdW-DF-cx single point with band energies (80 atoms, 3×3×3 k-mesh, bands at 10 k-points): 14 min on 32 vCPUs (AMD EPYC).", "Together these used 38 vCPU-hours."]}}